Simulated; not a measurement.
{"formula": "Sc3Zr3MnTe2", "space_group": "P-62m", "property": "Bader charges", "method": {"name": "r²SCAN, with Bader's analysis of the density", "program": "our DFT code", "known_error": "In our tests on over 100 crystals, our DFT code's and VASP's mean charges of an element differed by 0.01 e in the median, and by about 0.3 e at most, in perchlorates, where our DFT code's match a calculation with all the electrons."}, "notes": ["A Bader charge is not an oxidation state: in a salt it's usually smaller, and in an alloy it also counts how the atoms share the space.", "Our own script averages the atoms' charges, and gives any maximum of the density on a bond between two like atoms of a non-metal or metalloid to those atoms.", "Electrons between the atoms, as in an electride, count as an atom's unless the density has a maximum there.", "The values leave out spin–orbit coupling.", "The remaining notes are on the crystal's structure and ground state.", "r²SCAN can give a metal moments that are too large, or that the real one lacks, and can choose the wrong order."], "caution": "The crystal's structure or ground state is in some doubt; see the notes after the results.", "values": {"mean_charges_e": {"Sc": 1.25, "Zr": 0.64, "Mn": -2.07, "Te": -1.8}, "mean_basin_volumes_Å3": {"Sc": 12.8, "Zr": 21.5, "Mn": 27.0, "Te": 32.6}}, "structure": {"cell": {"a": 7.721, "c": 3.775}, "sites": [["Sc", "3f", 0.2445, 0, 0], ["Zr", "3g", 0.6003, 0, 0.5], ["Mn", "1b", 0, 0, 0.5], ["Te", "2c", "1/3", "2/3", 0]], "relaxed_in": "r²SCAN", "starting_structure": "a calculated one from the Open Quantum Materials Database"}, "ground_state": {"method": "r²SCAN", "program": "our DFT code", "energy_above_hull_meV_per_atom": 81, "magnetic_order": "antiferromagnetic"}, "notes_on_the_results": {"notes": ["The remaining notes are on the crystal's structure and ground state.", "Another structure of this formula, one from OQMD in space group P-62m too but with its atoms arranged differently, lies 62 meV per atom below the crystal.", "In its magnetic order, a distortion shifts atoms by up to 0.02 Å, which is averaged out in the structure that is given."]}, "run_times": {"this_property": ["Our DFT code, r²SCAN single point with Bader charges (18 atoms, 240 k-points, spin-polarised): 4.2 min on 16 vCPUs (Intel Xeon)."]}}